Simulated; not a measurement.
{"formula": "NaSbS2", "space_group": "C2/c", "property": "an insulator's quasiparticle gap, with spin–orbit coupling", "method": {"name": "G₀W₀ with spin–orbit coupling, starting from the crystal as relaxed in r²SCAN", "program": "dft", "run_in": "G₀W₀ with spin–orbit coupling", "as_run": ["G₀W₀ from r²SCAN, by the DFT code, on the structure that r²SCAN relaxed in the DFT code, with the screening's full dependence on frequency and without phonons. Each band edge is then moved as spin–orbit coupling moves it in r²SCAN."], "by_quantity": ["band gap, least direct gap: G₀W₀ from r²SCAN, plus r²SCAN's shift by spin–orbit coupling"], "in_general": "One step of many-body perturbation theory corrects the band edges, usually r²SCAN's. With elements beyond Ni, each then moves as spin–orbit coupling moves it in r²SCAN. Excitons and phonons are left out. On 23 heavy-atom crystals it missed measured gaps by 0.2 eV on average and 0.9 at worst, mostly too wide. Beyond those, CsF's was 0.8 too narrow. Copper's filled d levels make gaps about 1 eV too narrow, probably partly because our basis is incomplete. The DFT code calculates the quasiparticle levels, and r²SCAN's with and without the coupling. Our own scripts extrapolate the first in plane waves and k-points, interpolate them onto the crystal's denser bands, and add the coupling's effect.", "caveats": ["No parameter was fitted to measurement, but r²SCAN is G₀W₀'s usual start here because it came nearest to measured gaps in tests, which may have included this crystal.", "It was published in P-1, but has C2/c within 0.1 Å."]}, "notes": ["G₀W₀ from r²SCAN, by the DFT code, on the structure that r²SCAN relaxed in the DFT code, with the screening's full dependence on frequency and without phonons. Each band edge is then moved as spin–orbit coupling moves it in r²SCAN."], "structure": {"cell": {"a": 8.285, "b": 8.328, "c": 6.863, "beta": 124.58}, "sites": [["Na", "4e", 0, 0.1343, 0.25], ["Sb", "4e", 0, 0.6015, 0.25], ["S", "8f", 0.2213, 0.4114, 0.2407]], "relaxed_in": "r²SCAN", "starting_structure": "a measured one from the Crystallography Open Database"}, "values": {"band_gap_by_G₀W₀_plus_r²SCAN's_shift_by_spin–orbit_coupling_in_eV": 1.9, "least_direct_gap_by_G₀W₀_plus_r²SCAN's_shift_by_spin–orbit_coupling_in_eV": 1.9, "excess_of_the_least_direct_gap_over_the_band_gap_by_G₀W₀_plus_r²SCAN's_shift_by_spin–orbit_coupling_in_eV": 0}, "notes_on_the_results": {"notes": ["Band gap in G₀W₀, with spin–orbit coupling: 1.90 eV, direct, at the zone-boundary point k = (0, 1, 0). Other k-points, in another valley or along a flat band, lie so near an edge in energy that whether the gap is direct is too close to tell. Here k is in the reciprocal axes of the conventional cell. Without the coupling the band gap is 1.99 eV. The steps and the error that follow are of that gap.", "In r²SCAN, G₀W₀'s two edge states lie 1.25 eV apart. With bare exact exchange in place of r²SCAN's exchange and correlation they would lie 6.0 eV apart, so screening takes back 4.0 eV. The quasiparticles' weights Z are 0.76 at the top and 0.78 at the bottom.", "Convergence: 72 k-points, with the screening and the empty bands cut off at 100 eV, give an unconverged 1.85 eV. Extrapolating the mesh, from 36 and 72 points, changes that by 0.00 eV. Extrapolating the basis, by runs with harder PAW files and cutoffs of up to 260 eV on a coarser mesh, and by a remainder that is fitted to higher cutoffs in small cells, changes it by +0.15 eV. The numerical error is about ±0.06 eV, mostly from the basis."], "on_the_method": {"caveats": ["The numerical error is about ±0.06 eV, mostly from the basis."], "uncertainty_of_the_calculation": {"band gap": "0.06 eV"}}}, "run_times": {"this_calculation": ["G₀W₀@r²SCAN quasiparticle energies with their ground state, 3 runs (8 atoms): from 20 s (36 k-points, 479 bands, 100 eV screening cutoff) to 36 s (72 k-points, 479 bands, 100 eV screening cutoff) on 16 vCPUs (AMD EPYC), summing to 83 s.", "G₀W₀@r²SCAN quasiparticle energies with their ground state, 3 runs (8 atoms, 4 k-points): from 13 s (479 bands, 100 eV screening cutoff) to 25 s (980 bands, 165 eV screening cutoff) on 4 vCPUs (AMD EPYC), summing to 55 s.", "r²SCAN single point with band energies, 2 runs (8 atoms, 4×4×4 k-mesh): 10 s (bands at 1 k-point) and 19 s (bands at 49 k-points) on 4 vCPUs (Intel Xeon).", "r²SCAN+SOC single point with band energies (8 atoms, 4×4×4 k-mesh, with a search for the band edges over many further k-points): 23 s on 16 vCPUs (AMD EPYC).", "Together these used 34 vCPU-minutes."]}}